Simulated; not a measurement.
{"formula": "VCo3Zn2", "space_group": "Cmmm", "property": "orbital make-up of the electronic states", "method": {"name": "r²SCAN, with Löwdin's projections of the states", "program": "our DFT code", "known_error": "In our tests on 61 crystals, our DFT code and VASP agreed within 0.05 eV on a centre and 1 point on a share nine times in ten, but another choice of orbitals often changes a share by 10 to 60% of itself, and typically moves a centre by 0.1 eV, or by 0.3 for an early metal's d and 0.7 for a metal's p."}, "notes": ["Our DFT code projects the states on free atoms' orbitals, made orthogonal by Löwdin's method, and our own script averages over energy, so counts and shares are approximate.", "A shell's centre is the mean energy of the middle 80% of its filled states, over all its element's atoms, and its marks are the means around their 10% and 90% points. Its count includes its share of the bonds, so a formally empty shell has one too.", "In our tests against measurement (in arXiv:1505.05245 and arXiv:2007.11150), r²SCAN put the d states of Zn and Cd 1.6 to 3.2 eV too high.", "Energies are from the Fermi level, and states are counted down to −12 eV, or −17 for V 3d and Zn 3d. A shell may have gaps between its marks, so its centre is a mean and needn't be a level. Weight in a distant band can pull a mark far out, and the centre too.", "Densities of states are of both spins, and are converged to about 5%, except beside narrow peaks and in dips. Those at the Fermi level are averaged over about 0.1 eV, so beside a steep edge they take in its tail.", "The rest of the states lies in shells that aren't named, such as most elements' outer s, or in no orbital, as between the atoms. Most metals' empty p shells aren't projected on, so their neighbours' counts and shares take in part of that weight.", "The remaining notes are on the crystal's structure and ground state.", "r²SCAN puts the magnetic metals Cr, Fe and Co too low in energy beside many of their compounds, so one that has been made can seem unstable, most of all where that element is among its competing phases.", "r²SCAN can give a metal moments that are too large, or that the real one lacks, and can choose the wrong order."], "structure": {"cell": {"a": 4.086, "b": 12.275, "c": 5.594}, "sites": [["V", "4i", 0, 0.1607, 0], ["Co", "4k", 0, 0, 0.2478], ["Co", "8n", 0, 0.3284, 0.2381], ["Zn", "2b", 0.5, 0, 0], ["Zn", "2c", 0.5, 0, 0.5], ["Zn", "4j", 0, 0.1668, 0.5]], "relaxed_in": "r²SCAN", "starting_structure": "a calculated one from the Alexandria database"}, "values": {"filled_shells": {"V 3d": {"electrons_per_atom": 4.0, "centre_eV": -2.52, "lower_mark_eV": -4.5, "upper_mark_eV": -1.0}, "Co 3d": {"electrons_per_atom": 8.0, "centre_eV": -2.19, "lower_mark_eV": -4.0, "upper_mark_eV": -0.8}, "Zn 3d": {"electrons_per_atom": 9.9, "centre_eV": -7.37, "lower_mark_eV": -7.8, "upper_mark_eV": -6.7}}, "states_at_the_fermi_level_per_eV_per_atom": 0.36, "mean_states_per_eV_per_atom_in_ranges_from_the_fermi_level": {"−1.5 to 0 eV": 1.03, "−0.3 to 0 eV": 0.36, "0 to 0.3 eV": 0.39, "0 to 1.5 eV": 0.87}, "shares_at_the_fermi_level_percent": {"Co 3d": 55, "V 3d": 20, "Zn 3d": 2, "the rest": 24}, "states_at_the_fermi_level_per_eV_per_atom_of_its_element": {"V 3d": 0.42, "Co 3d": 0.39, "Zn 3d": 0.017}}, "ground_state": {"method": "r²SCAN", "program": "our DFT code", "energy_above_hull_meV_per_atom": 34, "magnetic_order": "antiferromagnetic"}, "notes_on_the_results": {"notes": ["Within 1.5 eV of the Fermi level the density of states, per eV and atom and averaged over about 0.1 eV, is highest (1.62) at −1.15 eV. Within 1.5 eV of the Fermi level it is lowest (0.34) at −0.10 eV."]}, "run_times": {"this_property": ["Our DFT code, r²SCAN single point with density of states (12 atoms, 567 k-points, 3,468-point k-mesh for the density of states, spin-polarised): 2.7 min on 16 vCPUs (AMD EPYC)."]}}